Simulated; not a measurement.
{"formula": "LaPdScSe3", "space_group": "P2_1/m", "property": "Bader charges", "method": {"name": "r²SCAN, with Bader's analysis of the density", "program": "our DFT code", "known_error": "In our tests on over 100 crystals, our DFT code's and VASP's mean charges of an element differed by 0.01 e in the median, and by about 0.3 e at most, in perchlorates, where our DFT code's match a calculation with all the electrons."}, "notes": ["Sites are numbered by element in the order of the structure's list, and are given only where an element's atoms differ by 0.05 e or more.", "A Bader charge is not an oxidation state: in a salt it's usually smaller, and in an alloy it also counts how the atoms share the space.", "Our own script averages the atoms' charges, and gives any maximum of the density on a bond between two like atoms of a non-metal or metalloid to those atoms.", "Electrons between the atoms, as in an electride, count as an atom's unless the density has a maximum there."], "caution": "The crystal's structure or ground state is in some doubt; see the notes after the results.", "structure": {"cell": {"a": 7.57, "b": 3.976, "c": 9.378, "beta": 105.2}, "sites": [["La", "2e", 0.2262, 0.25, 0.2886], ["Pd", "2e", 0.0987, 0.25, 0.5985], ["Sc", "2e", 0.6908, 0.25, 0.1728], ["Se", "2e", 0.0747, 0.25, 0.8612], ["Se", "2e", 0.5723, 0.25, 0.8643], ["Se", "2e", 0.7027, 0.25, 0.4601]], "relaxed_in": "r²SCAN", "starting_structure": "a calculated one from the Alexandria database"}, "values": {"mean_charges_e": {"La": 1.78, "Pd": -0.26, "Sc": 1.76, "Se": -1.09}, "charges_of_unlike_sites_e": {"Se1": -1.08, "Se2": -1.26, "Se3": -0.94}, "mean_basin_volumes_Å3": {"La": 21.4, "Pd": 18.9, "Sc": 10.8, "Se": 28.3}}, "ground_state": {"method": "r²SCAN", "program": "our DFT code", "energy_above_hull_meV_per_atom": 40, "magnetic_order": "none"}, "notes_on_the_results": {"notes": ["The remaining notes are on the crystal's structure and ground state.", "The ground state's bands, in r²SCAN, touch or overlap only slightly, and that functional can close a real gap."]}, "run_times": {"this_property": ["Our DFT code, r²SCAN single point with Bader charges (12 atoms, 320 k-points): 21 s on 16 vCPUs (AMD EPYC)."]}}